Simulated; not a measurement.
{"formula": "Ba2Zn3Ga", "space_group": "Cm", "property": "orbital make-up of the electronic states", "method": {"name": "r²SCAN, with Löwdin's projections of the states", "program": "our DFT code", "known_error": "In our tests on 61 crystals, our DFT code and VASP agreed within 0.05 eV on a centre and 1 point on a share nine times in ten, but another choice of orbitals often changes a share by 10 to 60% of itself, and typically moves a centre by 0.1 eV, or by 0.3 for an early metal's d and 0.7 for a metal's p."}, "notes": ["Our DFT code projects the states on free atoms' orbitals, made orthogonal by Löwdin's method, and our own script averages over energy, so counts and shares are approximate.", "A shell's centre is the mean energy of the middle 80% of its filled states, over all its element's atoms, and its marks are the means around their 10% and 90% points. Its count includes its share of the bonds, so a formally empty shell has one too.", "In our tests against measurement (in arXiv:1505.05245 and arXiv:2007.11150), r²SCAN put the d states of Zn and Cd 1.6 to 3.2 eV too high.", "Energies are from the Fermi level, and states are counted down to −17 eV. A shell may have gaps between its marks, so its centre is a mean and needn't be a level. Weight in a distant band can pull a mark far out, and the centre too.", "Densities of states are of both spins, and are converged to about 5%, except beside narrow peaks and in dips. Those at the Fermi level are averaged over about 0.1 eV, so beside a steep edge they take in its tail.", "The rest of the states lies in shells that aren't named, such as most elements' outer s, or in no orbital, as between the atoms. Most metals' empty p shells aren't projected on, so their neighbours' counts and shares take in part of that weight.", "The empty d shell of Ba is projected on for the shares, and not for the counts.", "The d shell of Ba is wide enough to take in part of the neighbours' states, so its weight at the Fermi level can be too high.", "These states are calculated without spin–orbit coupling, which would split Ba 5p."], "values": {"filled_shells": {"Ba 5p": {"electrons_per_atom": 6.0, "centre_eV": -14.06, "lower_mark_eV": -14.3, "upper_mark_eV": -13.9}, "Zn 3d": {"electrons_per_atom": 10.0, "centre_eV": -7.29, "lower_mark_eV": -7.7, "upper_mark_eV": -6.9}, "Ga 4s": {"electrons_per_atom": 1.7, "centre_eV": -5.89, "lower_mark_eV": -8.0, "upper_mark_eV": -2.3}, "Ga 4p": {"electrons_per_atom": 3.5, "centre_eV": -1.67, "lower_mark_eV": -5.8, "upper_mark_eV": -0.3}}, "states_at_the_fermi_level_per_eV_per_atom": 0.45, "mean_states_per_eV_per_atom_in_ranges_from_the_fermi_level": {"−1.5 to 0 eV": 0.57, "−0.3 to 0 eV": 0.52, "0 to 0.3 eV": 0.57, "0 to 1.5 eV": 0.6}, "shares_at_the_fermi_level_percent": {"Ba 5d": 48, "Ga 4p": 19, "Ga 4s": 1, "Zn 3d": 1, "the rest": 31}, "states_at_the_fermi_level_per_eV_per_atom_of_its_element": {"Ba 5d": 0.65, "Zn 3d": 0.006, "Ga 4s": 0.026, "Ga 4p": 0.51}}, "structure": {"cell": {"a": 12.418, "b": 4.44, "c": 7.748, "beta": 127.73}, "sites": [["Ba", "2a", 0, 0, 0], ["Ba", "2a", 0.1132, 0, 0.6119], ["Zn", "2a", 0.358, 0, 0.1941], ["Zn", "2a", 0.3654, 0, 0.5351], ["Zn", "2a", 0.7504, 0, 0.4053], ["Ga", "2a", 0.7433, 0, 0.0679]], "relaxed_in": "r²SCAN", "starting_structure": "a calculated one from the Alexandria database"}, "ground_state": {"method": "r²SCAN", "program": "our DFT code", "energy_above_hull_meV_per_atom": 22, "magnetic_order": "none"}, "notes_on_the_results": {"notes": ["Within 1.5 eV of the Fermi level the density of states, per eV and atom and averaged over about 0.1 eV, is highest (1.05) at −0.65 eV. It stays above half of that from −0.78 to −0.48 eV. Within 1.5 eV of the Fermi level it is lowest (0.38) at −0.40 eV."]}, "run_times": {"this_property": ["Our DFT code, r²SCAN single point with density of states, 2 runs (6 atoms, 9×9×9 k-mesh, 17×17×17 k-mesh for the density of states): 2.0 to 2.2 min each on 16 vCPUs (AMD EPYC).", "Of these, the runs added for the analysis of the shells (methods run: r²SCAN) used 33 vCPU-minutes.", "Of these, the runs added for the analysis of the Fermi level (methods run: r²SCAN) used 36 vCPU-minutes.", "A calculation may also rest on runs that weren't added for it."]}}